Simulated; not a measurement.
{"formula": "CuInTe2", "space_group": "I-42d", "property": "relaxed structure and ground state", "method": {"name": "optB88-vdW", "program": "VASP 6.6.1", "in_general": "The crystal is relaxed with density functional theory in VASP, a plane-wave PAW code, using optB88-vdW, a nonlocal van der Waals functional, with spin. DFT starts from a learned potential's guess (PET-MAD or PET-OMat) where that lies near the starting structure, and from the starting structure too where the guess goes far. A few collinear magnetic orders are tried wherever a moment survives, and the relaxation keeps the starting symmetry unless such an order lowers it. All this is at 0 K, for perfectly ordered crystals, without zero-point energy, spin–orbit coupling or a Hubbard U. VASP gives the energies, forces and stresses, and our own optimiser moves the atoms and the cell, with the stress corrected for the finite cutoff."}, "structure": {"cell": {"a": 6.285, "c": 12.62}, "sites": [["Cu", "4a", 0, 0, 0], ["In", "4b", 0, 0, 0.5], ["Te", "8d", 0.2147, 0.25, 0.125]], "relaxed_in": "optB88-vdW", "starting_structure": "a measured one from the Crystallography Open Database", "before_relaxation": {"space_group": "I-42d", "cell": {"a": 6.167, "c": 12.34}, "sites": [["Cu", "4a", 0, 0, 0], ["In", "4b", 0, 0, 0.5], ["Te", "8d", 0.225, 0.25, 0.125]]}}, "values": {"volume_Å3_per_atom": 31.16, "density_g_per_cm3": 5.78, "formation_energy_eV_per_atom": -0.248, "band_gap_eV": 0.0, "magnetic_order": "none"}, "measured": ["Measured at an unlisted temperature: a = 6.167 Å and c = 12.340 Å (Hahn et al., Zeitschrift für anorganische und allgemeine Chemie 271, 153, 1953; COD 1542207). The relaxed volume is 6.2% larger. In the measured cell, the relaxed fractional coordinates put every atom within 0.07 Å of its measured place."], "notes_on_the_results": {"notes": ["Relaxed CuInTe₂: space group I-42d, 8 atoms in the primitive cell, 31.16 Å³ per atom, 5.78 g/cm³", "Neighbours: Cu has 4 Te at 2.60 Å [CuTe₄ tetrahedron, angles 105 to 112°]. In has 4 Te at 2.86 Å [InTe₄ tetrahedron]. Te has 2 Cu at 2.60 Å and 2 In at 2.86 Å.", "Formation energy: −0.248 eV per atom, from fcc Cu (space group Fm-3m), tetragonal In (space group I4/mmm) and trigonal Te (space group P3_121).", "Magnetism: no moments. No lower state came from starting with parallel spins.", "Band gap (optB88-vdW): none, or under 0.05 eV, as the valence and conduction bands touch or nearly do. The density of states at the Fermi level, averaged over about 0.1 eV, is under 0.02 per eV per atom."]}, "run_times": {"this_calculation": ["VASP, optB88-vdW single point, 4 runs (8 atoms): from 42 s (5×5×5 k-mesh, light settings) to 79 s (200 k-points) on 16 vCPUs, summing to 3.8 min.", "The learned potential PET-OMat, finite-difference Hessian to precondition DFT's relaxation (8 atoms): 9 s on 4 vCPUs (AMD EPYC).", "VASP, optB88-vdW relaxation (8 atoms, 75 k-points, 3 steps): 96 s on 16 vCPUs (AMD EPYC).", "VASP, optB88-vdW single point with band energies (8 atoms, 200 k-points, bands at 218 k-points): 4.9 min on 16 vCPUs (Intel Xeon).", "Together these used 2.8 vCPU-hours."]}}